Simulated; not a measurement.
{"formula": "LaIr2Al2", "space_group": "P4/nmm", "property": "plasma frequency and Fermi velocity", "method": {"name": "r²SCAN", "program": "The DFT code and BoltzTraP2 26.3.1", "known_error": "In our tests on 28 metals, its plasma frequencies missed the measured ones by 13% in the median and were mostly too high, most of all in the magnets Fe and FeSn, at 1.7 and 2.6 times the measured."}, "notes": ["BoltzTraP2 interpolated the bands from 276 irreducible k-points. The sums over the Fermi surface are at 300 K, without spin–orbit coupling. The plasma frequency is Drude's, unscreened. All electrons are taken to have one mean free path λ, which isn't calculated. Correlations that make electrons heavier are left out."], "values": {"plasma_frequency_eV": 3.85, "rms_fermi_velocity_1e5_m_per_s": 5.12, "resistivity_times_mean_free_path_1e-16_ohm_m2": 17.5, "lowest_plasma_frequency_eV": 3.32, "highest_plasma_frequency_eV": 4.08, "resistivity_times_mean_free_path_along_best_axis_1e-16_ohm_m2": 15.3, "resistivity_times_mean_free_path_along_worst_axis_1e-16_ohm_m2": 24.4}, "structure": {"origin_choice": 2, "cell": {"a": 4.296, "c": 10.234}, "sites": [["La", "2c", 0.25, 0.25, 0.2395], ["Ir", "2a", 0.75, 0.25, 0], ["Ir", "2c", 0.25, 0.25, 0.6321], ["Al", "2b", 0.75, 0.25, 0.5], ["Al", "2c", 0.25, 0.25, 0.8811]], "relaxed_in": "r²SCAN", "starting_structure": "a calculated one from the Open Quantum Materials Database"}, "ground_state": {"method": "r²SCAN", "program": "dft", "energy_above_hull_meV_per_atom": 0, "magnetic_order": "none"}, "notes_on_the_results": {"notes": ["The plasma frequency is 4.08 eV in the ab plane and 3.32 along c, with a root mean square of 3.85. On their own k-mesh, these sums have 0.41 states per eV and atom at the Fermi level.", "The resistivity times λ is 15.3 × 10⁻¹⁶ Ω m² in the ab plane and 24.4 along c, with a harmonic mean of 17.5."]}, "run_times": {"this_property": ["r²SCAN single point with band energies (10 atoms, 256 k-points, bands at 50 k-points): 11 s on 4 vCPUs (AMD EPYC).", "r²SCAN single point with band energies, 4 runs (10 atoms, 256 k-points): from 14 s (bands at 126 k-points) to 29 s (bands at 276 k-points) on 16 vCPUs (AMD EPYC), summing to 82 s.", "BoltzTraP2, band interpolation and Boltzmann transport, 3 runs (10 atoms, 9 bands): from 4 s (50 irreducible k-points) to 6 s (276 irreducible k-points) on 4 vCPUs (AMD EPYC), summing to 14 s.", "Together these used 24 vCPU-minutes."]}}